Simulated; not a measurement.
{"formula": "WMo2S6", "space_group": "P3m1", "property": "large polarons", "method": {"name": "r²SCAN+rVV10, by Fröhlich's model and Feynman's solution of it, from the band masses, the Born charges and the vibrations at Γ, with the response to a field in r²SCAN", "program": "dft", "known_error": "In our tests on six simple semiconductors and halides, the electrons' coupling lay within 20% of the value that follows from measurements in five (listed by Devreese, arXiv:cond-mat/0004497) and was half of it in CuCl (whose measured phonon we took from memory), and holes, edges of d or f bands and compounds of Pb, Bi or Po weren't tested."}, "notes": ["Spin–orbit coupling is left out. Where an edge is made of the levels of W, other than s levels, it can change that carrier's mass severalfold, and the other values change with the mass.", "Masses are in electron masses, at the polar phonons' energy from each band edge, and α is the Fröhlich coupling. The model leaves out short-range forces, which can trap a carrier whatever its α.", "Here k is in the reciprocal vectors of the cell that is given."], "caution": "Some of these results are doubtful; see the notes after them.", "values": {"electron_frohlich_coupling": null, "electron_polaron_binding_meV": null, "electron_polaron_mass_m_e": null, "hole_frohlich_coupling": 0.008, "hole_polaron_binding_meV": 0.39, "hole_polaron_mass_m_e": 0.82, "mean_longitudinal_polar_phonon_meV": 48}, "structure": {"cell": {"a": 3.171, "c": 19.266}, "sites": [["W", "1a", 0, 0, 0], ["Mo", "1a", 0, 0, 0.3538], ["Mo", "1b", "1/3", "2/3", 0.6765], ["S", "1a", 0, 0, 0.5958], ["S", "1a", 0, 0, 0.7573], ["S", "1b", "1/3", "2/3", 0.0811], ["S", "1b", "1/3", "2/3", 0.273], ["S", "1b", "1/3", "2/3", 0.4346], ["S", "1b", "1/3", "2/3", 0.9189]], "relaxed_in": "r²SCAN+rVV10", "starting_structure": "a calculated one from the Alexandria database"}, "ground_state": {"method": "r²SCAN+rVV10", "program": "dft", "energy_above_hull_meV_per_atom": 8, "magnetic_order": "none"}, "notes_on_the_results": {"notes": ["ε∞ is 10.83 and ε₀ is 10.9, and 1/ε∞ − 1/ε₀, as a mean over directions, is 0.000523. The longitudinal polar modes that screen most lie between 48 and 58 meV.", "Electrons, at K: the conductivity mass is 0.74, and α uses ⟨√m⟩² = 0.99, over 2 bands. Summed over the polar modes, α is 0.01, and with a mean phonon of 49 meV the length √(ħ/2mω) is 8.9 Å. The polaron is bound by 0.44 meV, and its mass is 0.74. With the band's anisotropy, the coupling is taken to add to the polaron's mass as α = 0.01 would in a round band. By direction and band, the masses run from about 0.41 to 19 or more, so one mass stands for them only roughly. None of these numbers for the electrons counts as a value, since in r²SCAN+rVV10 another valley at a point near k = (0.18, 0.18, 0), or a flat stretch of the band, lies within 0.05 eV of their edge, and the model leaves that out.", "Holes, at A: the conductivity mass is 0.82, and α uses ⟨√m⟩² = 0.82. Summed over the polar modes, α is 0.01, and with a mean phonon of 48 meV the length √(ħ/2mω) is 9.8 Å. The polaron is bound by 0.39 meV, and its mass is 0.82.", "The lowest vibration at Γ, at 5 cm⁻¹, is too near zero to tell whether the crystal would distort.", "In this method a strain lowers the structure's energy, so it is mechanically unstable, and these values are for it undistorted.", "With so narrow a calculated gap, ε∞ and a light band's mass can be far off, and the polarons' values with them.", "The remaining notes are on the crystal's structure and ground state.", "At its size, the gap in r²SCAN+rVV10 is typically 20 to 40% too narrow, by our tests, and can be under half the real one."]}, "run_times": {"this_property": ["r²SCAN+rVV10 finite-difference Γ-point phonons with their ground state (9 atoms, 144 k-points): 48 s on 16 vCPUs (AMD EPYC).", "r²SCAN DFPT permittivity and Born charges with their ground state (9 atoms, 144 k-points, further k-points of its own for the field's response): 19 s on 16 vCPUs (AMD EPYC).", "r²SCAN+rVV10 single point with band energies, 4 runs (9 atoms, 98 k-points): from 7 s (bands at 11 k-points) to 18 s (bands at 70 k-points) on 4 vCPUs (AMD EPYC), summing to 50 s.", "Together these used 21 vCPU-minutes."]}}